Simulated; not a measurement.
{"material": "amorphous SiO₂/largely crystalline HfO₂ with an oxide layer of 50% Ca and 50% Y", "family": "dipole layers between amorphous silica and largely crystalline hafnia", "design": {"dopant": "Ca", "codopant": "Y", "share": 50}, "added_cations_1e14_per_cm2": {"Ca": 3.63, "Y": 3.63}, "method": "Learned potentials made this structure. NEP89 quenched the two films, and PET-MAD relaxed them, and then, with every mass set to 25 u, melted the middle of the stack at 5000 K, held it at 3200 K for 4.5 ps, cooled it to 1400 K in 9 ps and then to 100 K, and relaxed it. r²SCAN at 500 eV (PAW, Γ point, dipole correction) then relaxed it for up to 12 steps, towards 0.12 eV/Å. Atoms tagged 0 stayed where the potentials put them, and those tagged 2 moved as one body. The undoped stacks' and crystalline oxides' values were calculated beforehand in the DFT code, with the same PAW files. A threshold shift is the vacuum step of a blank, which is the same stack with a layer of HfO₂, less this stack's.", "check_against_measurements": "This method missed its check: for six elements, differences between mean shifts were 0.32 V off, where 0.25 was allowed and predicting no change gives 0.44. That supports a large change's direction, and not its size. The other quantities are unchecked. No measured shift was compared for Ca. Measured with Y alone, in other stacks: −0.14 V for 0.1 nm of its oxide, and −0.22 V for 0.7 nm (Zheng et al., IEEE Transactions on Electron Devices, 2022).", "limits": "There is no silicon channel, gate metal or fixed charge, and the layer was put at the interface by hand. The potentials have no explicit long-range electrostatics. PET-MAD's energies favour large dipoles more than r²SCAN's do, so it probably exaggerates differences between layers. The slab's free faces can set its gap. The melt's height is fixed by an assumed volume for each oxide, which the added thickness mostly repeats.", "note": "This is one small glass. Its step scatters from glass to glass by 0.6 to 1.2 V, depending on the layer, so only the mean of many is a prediction. A state's shares are as the DFT code divides it among the atoms, and another division would give other shares.", "zero_of_the_shifts": "The blank only adds HfO₂ to HfO₂, which should shift nothing, yet its vacuum step lies 0.26 ± 0.05 V from that of the stack with no layer, for an unknown cause. So the zero of these shifts is unsure by about that much, and those from the blank were mostly more negative than the measured ones.", "threshold_shift_of_all_cells_V": {"mean": -0.735, "standard_error": 0.08, "cells": 128, "mean_from_the_stack_with_no_layer": -0.47}, "r2SCAN": {"vacuum_step_hafnia_less_silica_eV": -0.848, "slab_gap_eV": 4.328, "highest_filled_state_shares": {"O": 0.94, "Si": 0.05, "Hf": 0.0, "Y": 0.0, "Ca": 0.01}, "lowest_empty_state_shares": {"O": 0.39, "Si": 0.0, "Hf": 0.61, "Y": 0.0, "Ca": 0.0}, "threshold_shift_V": -1.155, "largest_force_left_eV_per_angstrom": 0.063, "dopants": {"Ca": {"effective_coordination_number": 5.19, "oxygen_bond_angstrom": 2.343, "share_of_its_oxygens_on_Si": 0.62, "share_of_its_oxygens_on_Hf": 0.43}, "Y": {"effective_coordination_number": 5.97, "oxygen_bond_angstrom": 2.279, "share_of_its_oxygens_on_Si": 0.35, "share_of_its_oxygens_on_Hf": 0.83}}, "Si_O_Si_bridges": 41, "oxygens_on_one_Si": 14, "O_O_bonds": 0}, "structure_from_the_learned_potentials": {"cell_angstrom": [10.5, 10.5, 30.0], "elements": "O O Si O Si Si Si O O O O Si O O O O O O O Si O Si O Si O Si Si O O Si O Si O O O O O Si O O Si O Si Si O O Si O O O O Si Si O O O Si O Si O O O O O O O O Si O Si Si O Hf O O Hf O Hf O O Hf O Hf O O O O O Hf Hf O O Hf O O O O Hf O O Hf O O O O O O O Hf Hf O O O O Hf O Hf O Hf Hf O O Hf Hf Hf O O Hf O O Hf O Hf O O O O Hf O Hf O O O O Y O O Ca O O O O Ca Y O O Ca O O Ca Y Y", "tags": "011100011011011010010101011011011011110001000101111110110001100010011101221111111222212112211211212112111122122121222221122211212222211122112121111111111111111111", "positions_angstrom": [[1.367, 3.552, 9.402], [1.624, 4.499, 11.67], [6.853, 4.921, 10.008], [5.801, 4.446, 14.256], [2.68, 0.043, 7.607], [1.785, 3.06, 7.906], [7.221, 2.867, 6.291], [3.491, 8.444, 11.031], [8.963, 8.687, 11.231], [1.906, 1.447, 7.839], [6.478, 8.347, 11.251], [4.012, 8.976, 12.439], [5.672, 4.278, 8.994], [0.393, 9.929, 12.21], [4.578, 9.776, 16.961], [3.459, 10.0, 8.953], [0.609, 1.484, 16.671], [0.466, 3.497, 6.98], [2.461, 7.602, 8.932], [0.644, 0.388, 15.485], [6.526, 1.433, 5.889], [0.598, 6.276, 14.996], [8.234, 2.994, 7.643], [7.554, 9.476, 10.91], [9.153, 5.465, 6.913], [6.187, 7.076, 12.21], [6.253, 0.359, 13.178], [6.089, 9.77, 7.123], [5.051, 10.168, 12.344], [3.356, 3.293, 16.741], [8.081, 5.749, 9.231], [0.09, 8.728, 11.158], [10.071, 2.853, 11.244], [5.876, 3.805, 6.504], [2.741, 9.78, 13.073], [0.7, 7.256, 11.519], [6.052, 5.856, 11.122], [1.14, 3.082, 10.968], [10.291, 7.312, 8.226], [7.688, 7.738, 7.701], [4.943, 3.433, 7.814], [7.492, 0.174, 12.028], [8.811, 6.591, 8.034], [9.366, 3.856, 6.76], [3.839, 0.305, 6.459], [4.7, 7.532, 12.943], [5.399, 0.698, 6.856], [1.202, 1.05, 14.114], [9.693, 5.259, 12.238], [7.261, 7.004, 13.373], [10.169, 6.926, 18.281], [0.739, 5.758, 12.225], [8.919, 3.745, 12.002], [5.242, 8.067, 8.913], [7.688, 3.869, 10.914], [1.482, 6.873, 16.286], [3.756, 8.474, 9.485], [8.5, 3.417, 5.371], [6.584, 8.789, 8.291], [3.786, 3.134, 15.119], [10.117, 7.481, 14.592], [1.533, 9.385, 7.31], [3.312, 3.668, 7.604], [7.314, 9.8, 9.34], [4.683, 4.119, 17.355], [0.505, 9.265, 9.703], [5.182, 1.82, 8.046], [1.612, 0.428, 12.68], [5.681, 1.854, 13.404], [5.391, 2.933, 14.604], [1.046, 8.33, 8.489], [1.848, 1.687, 11.613], [8.367, 9.733, 23.095], [4.869, 0.669, 24.622], [8.442, 4.397, 21.007], [3.17, 8.451, 16.828], [1.393, 6.961, 20.132], [4.793, 5.682, 19.033], [4.651, 6.943, 20.537], [3.127, 1.853, 17.459], [10.017, 3.215, 20.457], [10.114, 5.601, 22.813], [1.363, 4.482, 23.099], [3.117, 0.345, 22.81], [3.115, 5.593, 22.804], [8.406, 7.114, 20.044], [10.117, 0.35, 22.802], [2.833, 1.411, 19.918], [1.451, 5.792, 18.349], [6.617, 7.069, 24.195], [1.365, 0.667, 24.623], [6.194, 7.1, 18.291], [1.64, 0.709, 18.422], [1.362, 3.109, 24.573], [6.719, 4.722, 19.055], [1.55, 5.997, 13.669], [4.862, 3.111, 24.577], [6.708, 3.162, 17.472], [3.115, 3.067, 22.617], [8.037, 4.602, 16.851], [6.792, 3.285, 20.575], [8.364, 5.921, 24.629], [4.5, 7.473, 15.738], [7.025, 9.889, 18.554], [1.304, 3.956, 21.059], [2.003, 4.218, 16.857], [10.116, 8.324, 22.616], [6.616, 8.322, 22.612], [8.1, 6.242, 18.208], [10.117, 7.071, 24.201], [4.866, 5.92, 24.618], [2.957, 4.697, 19.258], [10.117, 3.074, 22.615], [8.316, 1.902, 20.569], [3.117, 7.066, 24.192], [3.116, 8.318, 22.608], [10.118, 1.817, 24.197], [6.618, 0.35, 22.805], [6.617, 1.815, 24.2], [3.073, 3.211, 20.56], [1.318, 9.391, 21.013], [8.367, 0.668, 24.623], [1.366, 9.732, 23.094], [3.116, 1.816, 24.201], [10.176, 8.22, 20.28], [4.895, 4.129, 20.924], [8.366, 8.363, 24.568], [3.022, 8.296, 20.442], [4.865, 8.361, 24.566], [8.368, 3.109, 24.57], [4.866, 4.478, 23.098], [6.617, 5.597, 22.807], [8.366, 4.484, 23.1], [1.603, 9.741, 16.221], [2.668, 9.452, 18.714], [8.491, 3.305, 13.444], [1.368, 8.361, 24.567], [4.868, 9.732, 23.094], [4.712, 9.575, 20.844], [8.614, 0.464, 19.165], [1.368, 5.92, 24.624], [8.556, 9.626, 20.861], [6.611, 3.071, 22.619], [10.39, 4.368, 18.765], [6.577, 8.36, 20.3], [9.715, 10.178, 15.317], [5.978, 2.192, 19.127], [8.685, 8.94, 13.698], [10.176, 9.636, 18.655], [3.275, 6.97, 18.24], [6.156, 2.258, 15.855], [0.124, 1.603, 19.401], [3.981, 5.715, 14.491], [6.288, 8.714, 16.359], [8.394, 2.045, 17.771], [10.267, 4.976, 15.375], [8.019, 5.214, 14.529], [8.152, 7.52, 16.612], [6.714, 9.957, 14.435], [4.763, 0.373, 18.87], [10.047, 3.388, 16.841], [10.134, 8.422, 16.686]]}, "structure_after_r2SCAN": {"cell_angstrom": [10.5, 10.5, 30.0], "elements": "O O Si O Si Si Si O O O O Si O O O O O O O Si O Si O Si O Si Si O O Si O Si O O O O O Si O O Si O Si Si O O Si O O O O Si Si O O O Si O Si O O O O O O O O Si O Si Si O Hf O O Hf O Hf O O Hf O Hf O O O O O Hf Hf O O Hf O O O O Hf O O Hf O O O O O O O Hf Hf O O O O Hf O Hf O Hf Hf O O Hf Hf Hf O O Hf O O Hf O Hf O O O O Hf O Hf O O O O Y O O Ca O O O O Ca Y O O Ca O O Ca Y Y", "tags": "011100011011011010010101011011011011110001000101111110110001100010011101221111111222212112211211212112111122122121222221122211212222211122112121111111111111111111", "positions_angstrom": [[1.367, 3.552, 9.402], [1.572, 4.582, 11.664], [6.835, 4.954, 10.014], [5.675, 4.627, 14.184], [2.68, 0.043, 7.607], [1.785, 3.06, 7.906], [7.221, 2.867, 6.291], [3.483, 8.497, 11.03], [8.924, 8.796, 11.262], [1.906, 1.447, 7.839], [6.423, 8.44, 11.262], [3.98, 9.055, 12.44], [5.672, 4.278, 8.994], [0.374, 10.026, 12.18], [4.452, 10.085, 16.981], [3.459, 10.0, 8.953], [0.495, 1.73, 16.618], [0.466, 3.497, 6.98], [2.461, 7.602, 8.932], [0.544, 0.621, 15.443], [6.526, 1.433, 5.889], [0.5, 6.483, 14.988], [8.234, 2.994, 7.643], [7.509, 9.56, 10.925], [9.153, 5.465, 6.913], [6.15, 7.149, 12.199], [6.161, 0.524, 13.154], [6.089, 9.77, 7.123], [4.982, 10.28, 12.333], [3.221, 3.553, 16.713], [8.081, 5.749, 9.231], [0.052, 8.798, 11.17], [10.051, 2.912, 11.263], [5.876, 3.805, 6.504], [2.693, 9.84, 13.076], [0.641, 7.319, 11.518], [6.041, 5.934, 11.094], [1.12, 3.145, 10.979], [10.291, 7.312, 8.226], [7.688, 7.738, 7.701], [4.943, 3.433, 7.814], [7.408, 0.29, 12.007], [8.811, 6.591, 8.034], [9.366, 3.856, 6.76], [3.839, 0.305, 6.459], [4.674, 7.612, 12.947], [5.399, 0.698, 6.856], [1.166, 1.2, 14.065], [9.641, 5.317, 12.231], [7.242, 7.106, 13.341], [10.042, 7.206, 18.25], [0.682, 5.83, 12.234], [8.887, 3.798, 12.013], [5.242, 8.067, 8.913], [7.655, 3.902, 10.924], [1.376, 7.099, 16.268], [3.756, 8.474, 9.485], [8.5, 3.417, 5.371], [6.584, 8.789, 8.291], [3.659, 3.343, 15.095], [10.061, 7.708, 14.561], [1.533, 9.385, 7.31], [3.312, 3.668, 7.604], [7.314, 9.8, 9.34], [4.539, 4.427, 17.282], [0.505, 9.265, 9.703], [5.182, 1.82, 8.046], [1.589, 0.512, 12.668], [5.547, 2.008, 13.389], [5.258, 3.121, 14.568], [1.046, 8.33, 8.489], [1.851, 1.76, 11.595], [8.21, 10.065, 23.081], [4.712, 1.0, 24.608], [8.295, 4.723, 20.98], [3.067, 8.757, 16.811], [1.258, 7.293, 20.101], [4.65, 6.002, 19.022], [4.509, 7.269, 20.511], [2.997, 2.126, 17.452], [9.866, 3.539, 20.452], [9.958, 5.932, 22.799], [1.206, 4.813, 23.085], [2.96, 0.677, 22.796], [2.959, 5.924, 22.79], [8.269, 7.448, 20.006], [9.96, 0.682, 22.788], [2.652, 1.748, 19.912], [1.322, 6.088, 18.324], [6.46, 7.4, 24.181], [1.208, 0.999, 24.609], [6.064, 7.42, 18.274], [1.483, 1.002, 18.434], [1.206, 3.441, 24.559], [6.578, 5.038, 19.024], [1.46, 6.111, 13.686], [4.705, 3.442, 24.563], [6.57, 3.467, 17.448], [2.958, 3.398, 22.603], [7.898, 4.896, 16.832], [6.64, 3.617, 20.56], [8.207, 6.252, 24.615], [4.397, 7.798, 15.714], [6.885, 10.201, 18.546], [1.153, 4.291, 21.039], [1.872, 4.476, 16.834], [9.959, 8.655, 22.602], [6.459, 8.654, 22.598], [7.964, 6.553, 18.18], [9.96, 7.402, 24.187], [4.709, 6.251, 24.604], [2.825, 5.005, 19.234], [9.96, 3.406, 22.601], [8.161, 2.233, 20.541], [2.96, 7.397, 24.178], [2.959, 8.65, 22.594], [9.961, 2.149, 24.183], [6.461, 0.681, 22.791], [6.46, 2.147, 24.186], [2.918, 3.541, 20.556], [1.164, 9.728, 20.986], [8.211, 0.999, 24.609], [1.209, 10.064, 23.08], [2.96, 2.147, 24.187], [10.041, 8.538, 20.269], [4.742, 4.462, 20.907], [8.209, 8.694, 24.554], [2.879, 8.627, 20.441], [4.709, 8.692, 24.552], [8.211, 3.441, 24.556], [4.709, 4.809, 23.084], [6.46, 5.928, 22.793], [8.21, 4.816, 23.086], [1.489, 9.97, 16.17], [2.53, 9.761, 18.704], [8.429, 3.376, 13.45], [1.212, 8.692, 24.553], [4.711, 10.063, 23.08], [4.56, 9.907, 20.827], [8.476, 0.772, 19.162], [1.212, 6.251, 24.61], [8.414, 9.955, 20.844], [6.454, 3.402, 22.605], [10.257, 4.672, 18.755], [6.432, 8.683, 20.282], [9.614, 10.419, 15.265], [5.82, 2.527, 19.112], [8.569, 9.102, 13.712], [10.039, 9.939, 18.629], [3.147, 7.263, 18.208], [6.039, 2.513, 15.842], [-0.048, 1.935, 19.347], [3.906, 5.939, 14.604], [6.184, 9.046, 16.402], [8.239, 2.339, 17.744], [10.132, 5.21, 15.383], [7.922, 5.311, 14.486], [8.039, 7.842, 16.596], [6.625, 10.157, 14.428], [4.598, 0.718, 18.864], [9.924, 3.631, 16.87], [10.034, 8.68, 16.659]]}, "run_times": ["melt and quench of 2 cells with the learned potential PET-MAD, 64 runs (162 atoms): 2,284 to 5,014 s each on 4 vCPUs (AMD EPYC, Intel Xeon).", "r²SCAN relaxation, 128 runs (162 atoms): 101 to 951 s each on 16 vCPUs (AMD EPYC, Intel Xeon).", "HSE06 single point, 4 runs (162 atoms): 421 to 576 s each on 16 vCPUs (AMD EPYC)."]}